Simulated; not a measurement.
{"formula": "Y2Au4Zn5", "space_group": "Fmmm", "property": "electric field gradients and quadrupole couplings", "method": {"name": "r²SCAN", "program": "dft", "known_error": "These runs use's own PAW data, which differ from the ground state's."}, "notes": ["The gradients are for atoms at rest. Vzz is the tensor's principal value of largest size. A coupling is the size of eQVzz/h, for the isotope's tabulated quadrupole moment Q (Stone, IAEA, INDC(NDS)-0833, 2021). A site's number counts its element's sites in the structure's order.", "Spin–orbit coupling is left out, which can move the gradients at and beside Au. In our tests it moved some heavy elements' by next to nothing, and Bi's in Bi₂Se₃ by over half."], "caution": "Some of these results are doubtful; see the notes after them.", "structure": {"cell": {"a": 5.319, "b": 9.046, "c": 17.207}, "sites": [["Y", "8i", 0, 0, 0.375], ["Au", "16m", 0, 0.1607, 0.13], ["Zn", "4a", 0, 0, 0], ["Zn", "8e", 0.25, 0.25, 0], ["Zn", "8f", 0.25, 0.25, 0.25]], "relaxed_in": "r²SCAN", "starting_structure": "a calculated one from the Alexandria database"}, "values": {"sites": {"Y": {"Vzz_1e21_V_per_m2": 11.8, "asymmetry": 0.08}, "Au": {"Vzz_1e21_V_per_m2": -8.97, "asymmetry": 0.25, "Vzz_axis": "towards a neighbouring Zn", "isotope": "197Au", "quadrupole_coupling_size_MHz": 119, "highest_NQR_line_MHz": 59.9}, "Zn1": {"Vzz_1e21_V_per_m2": 4.99, "asymmetry": 0.59, "isotope": "67Zn", "quadrupole_coupling_size_MHz": 14.7, "highest_NQR_line_MHz": 4.16}, "Zn2": {"Vzz_1e21_V_per_m2": 3.34, "asymmetry": 0.55, "isotope": "67Zn", "quadrupole_coupling_size_MHz": 9.84, "highest_NQR_line_MHz": 2.8}, "Zn3": {"Vzz_1e21_V_per_m2": 8.0, "asymmetry": 0.83, "isotope": "67Zn", "quadrupole_coupling_size_MHz": 23.6, "highest_NQR_line_MHz": 6.42}}}, "ground_state": {"method": "r²SCAN", "program": "dft", "energy_above_hull_meV_per_atom": 24, "magnetic_order": "none"}, "notes_on_the_results": {"notes": ["By Löwdin's projections in the DFT code, Au's d orbitals hold 9.68 electrons, and dxy + dx²−y² − (dxz + dyz)/2 − dz² is 0.00, with z along the axis of Vzz. These counts move charge from anions to cations, so they compare only between sites with like neighbours, and to about 0.03 electron. A positive imbalance makes Vzz more positive, but uneven p orbitals, which aren't counted, often outweigh it.", "The gradient at Au is less sure than the known error says. Those of linear gold(I) were 11 to 38% too small, and those of square-planar gold(III) up to 1.9 mm/s off, most of all where the measured one is near zero.", "At Y, Zn1, Zn2 and Zn3, a coarser mesh of k-points may change the gradient by up to a quarter, or by 0.04 × 10²¹ V/m² where it is small.", "Where the asymmetry is near 1, Vzz's sign and axis say little."]}, "run_times": {"this_property": ["r²SCAN single point with electric field gradients (11 atoms, 1,029 k-points): 80 s on 4 vCPUs (Intel Xeon).", "r²SCAN single point with electric field gradients on a coarser k-mesh as a check (11 atoms, 448 k-points): 21 s on 4 vCPUs (Intel Xeon).", "r²SCAN single point (11 atoms, 448 k-points): 46 s on 4 vCPUs (AMD EPYC).", "Together these used 9.8 vCPU-minutes."]}}